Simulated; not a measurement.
{"formula": "C26H24Br2CoN4O8", "space_group": "P-1", "property": "Bader charges", "method": {"name": "r²SCAN+rVV10, with Bader's analysis of the density", "program": "our DFT code", "known_error": "In our tests on over 100 crystals, our DFT code's and VASP's mean charges of an element differed by 0.01 e in the median, and by about 0.3 e at most, in perchlorates, where our DFT code's match a calculation with all the electrons."}, "notes": ["Sites are numbered by element in the order of the structure's list, and are given only where an element's atoms differ by 0.05 e or more.", "A Bader charge is not an oxidation state: in a salt it's usually smaller, and in an alloy it also counts how the atoms share the space.", "Our own script averages the atoms' charges, and gives any maximum of the density on a bond between two like atoms of a non-metal or metalloid to those atoms.", "The remaining notes are on the crystal's structure and ground state.", "Without a U, the gap in r²SCAN+rVV10 of a compound with moments on an open d shell can be several times too narrow.", "r²SCAN+rVV10 can choose the wrong magnetic order, or give one to a crystal that really has none."], "caution": "The crystal's structure or ground state is in some doubt; see the notes after the results.", "values": {"mean_charges_e": {"N": -1.34, "H": 0.25, "Co": 1.43, "C": 0.31, "O": -1.26, "Br": -0.1}, "charges_of_unlike_sites_e": {"H1": 0.09, "H2": 0.09, "H3": 0.07, "H4": 0.09, "H5": 0.13, "H6": 0.1, "H7": 0.64, "H8": 0.49, "H9": 0.62, "H10": 0.09, "H11": 0.5, "H12": 0.12, "C1": -0.04, "C2": 1.7, "C3": -0.03, "C4": -0.01, "C5": 0.53, "C6": 0.56, "C7": -0.02, "C8": -0.03, "C9": 0.01, "C10": 1.55, "C11": -0.02, "C12": -0.13, "C13": 0.01}, "mean_basin_volumes_Å3": {"N": 15.1, "H": 4.7, "Co": 9.1, "C": 9.8, "O": 16.6, "Br": 38.5}}, "structure": {"cell": {"a": 7.638, "b": 9.8, "c": 9.72, "alpha": 76.62, "beta": 83.96, "gamma": 71.33}, "sites": [["N", "2i", 0.0023, 0.783, 0.0852], ["N", "2i", 0.3444, 0.5608, 0.854], ["H", "2i", 0.0174, 0.6101, 0.7498], ["H", "2i", 0.0531, 0.8132, 0.4928], ["H", "2i", 0.1389, 0.2687, 0.6429], ["H", "2i", 0.2526, 0.4648, 0.2847], ["H", "2i", 0.2533, 0.1741, 0.996], ["H", "2i", 0.2559, 0.7217, 0.1747], ["H", "2i", 0.2355, 0.8949, 0.8333], ["H", "2i", 0.2486, 0.6434, 0.7928], ["H", "2i", 0.3673, 0.8448, 0.9623], ["H", "2i", 0.4086, 0.0593, 0.2227], ["H", "2i", 0.441, 0.5909, 0.8949], ["H", "2i", 0.4015, 0.8536, 0.6445], ["Co", "1a", 0, 0, 0], ["C", "2i", 0.0138, 0.4994, 0.7969], ["C", "2i", 0.0427, 0.0869, 0.2655], ["C", "2i", 0.0899, 0.1774, 0.4748], ["C", "2i", 0.138, 0.5418, 0.223], ["C", "2i", 0.1411, 0.6837, 0.1621], ["C", "2i", 0.1435, 0.257, 0.9339], ["C", "2i", 0.1578, 0.3971, 0.8774], ["C", "2i", 0.1647, 0.1202, 0.355], ["C", "2i", 0.1958, 0.2244, 0.5502], ["C", "2i", 0.3239, 0.4296, 0.9123], ["C", "2i", 0.3488, 0.1069, 0.3134], ["C", "2i", 0.3761, 0.2159, 0.5025], ["C", "2i", 0.4555, 0.156, 0.3863], ["O", "2i", 0.1164, 0.0008, 0.1823], ["O", "2i", 0.1288, 0.8476, 0.7249], ["O", "2i", 0.2719, 0.9285, 0.9126], ["O", "2i", 0.4368, 0.3354, 0.9965], ["Br", "2i", 0.4817, 0.7095, 0.4021]], "relaxed_in": "r²SCAN+rVV10", "starting_structure": "a measured one from the Crystallography Open Database"}, "ground_state": {"method": "r²SCAN+rVV10", "program": "our DFT code", "energy_above_hull_meV_per_atom": 213, "magnetic_order": "ferromagnetic", "kind_of_order_is_decided_in_this_method": false}, "notes_on_the_results": {"notes": ["The basins leave out 3% of the cell, where the density is under 0.001 electrons per bohr³.", "The remaining notes are on the crystal's structure and ground state.", "Its volume ends 6% smaller than in the measured structure from which it began. The calculation leaves out thermal and zero-point expansion.", "The magnetic order is undecided, since the lowest states are too close to rank with confidence. The spins lie 7.6 Å or more apart and hardly couple, so they would be paramagnetic at all but the lowest temperatures.", "With one of its ions in another spin state, the crystal lies about as low, and the real one may be in that state."]}, "run_times": {"this_property": ["Our DFT code, r²SCAN+rVV10 single point with Bader charges (65 atoms, 72 k-points, spin-polarised): 5.0 min on 16 vCPUs (Intel Xeon)."]}}